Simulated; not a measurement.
{"formula": "In7AlSb8", "space_group": "F-43m", "property": "phonon-limited carrier mobility", "of": {"carriers": "electrons"}, "method": {"name": "An attempt at the Boltzmann equation with all phonons and electron–phonon matrix elements in PBEsol at the structure given", "program": "ABINIT 10.8.3"}, "notes": ["The remaining notes are on the crystal's structure and ground state.", "The ground state's two gaps alone don't show whether spin–orbit coupling has inverted the bands.", "With spin–orbit coupling a gap in r²SCAN+rVV10 is usually too narrow, unless the bands are inverted, so it needn't be nearer the real one than the gap without."], "caution": "Some of these results are doubtful; see the notes after them.", "values": {"drift_mobility_300K_cm2_per_V_s": null}, "structure": {"cell": {"a": 12.947}, "sites": [["In", "4a", 0, 0, 0], ["In", "24g", 0.0008, 0.25, 0.25], ["Al", "4b", 0.5, 0.5, 0.5], ["Sb", "16e", 0.3792, 0.3792, 0.3792], ["Sb", "16e", 0.875, 0.875, 0.875]], "relaxed_in": "r²SCAN+rVV10", "starting_structure": "an ordered model of a disordered alloy, made by putting other elements into a structure from the Materials Project or the Crystallography Open Database and relaxing it with the learned potential PET-OMat"}, "ground_state": {"method": "r²SCAN+rVV10", "program": "our DFT code", "energy_above_hull_meV_per_atom": 5, "magnetic_order": "none"}, "notes_on_the_results": {"notes": ["No value is given, since we calculate the scattering in PBEsol, in which this crystal's valence and conduction bands overlap or lie under 0.1 eV apart, or else meet once spin–orbit coupling is added.", "The remaining notes are on the crystal's structure and ground state.", "In r²SCAN+rVV10, a gap as narrow as this crystal's is often half the real one, or less."], "on_the_method": {"known_error": "It leaves out defects, dopants, polarons and two-phonon scattering, and our tests, in which ten mobilities came out 0.7 to 3.2 times those measured, had no run that failed a check, as this one did."}}, "run_times": {"this_property": ["ABINIT, PBEsol search for band valleys with its ground state (16 atoms): 11 min on 32 vCPUs (AMD EPYC)."]}}